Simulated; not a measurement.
{"formula": "AgBiOSe", "space_group": "Pca2_1", "property": "relaxed structure and formation energy", "method": {"name": "r²SCAN", "program": "dft", "known_error": "On compounds other than oxides and halides in our tests, it missed measured formation enthalpies by 0.06 eV per atom and volumes by 1.6% on average. Its competing phases and elements may have used any of our builds. Put on one zero, their energies agreed within 0.13 meV per atom in nine of ten, but about one magnetic run in fifty ended in another state."}, "notes": ["The values with spin–orbit coupling rest on a further run, with no atom moved. All the others leave it out. In our tests on four compounds of Pb, formation energies lay 0.12 eV per atom below measured enthalpies on average without the coupling, and 0.03 below with it.", "The hull is built from a list of measured and predicted phases of these elements, in the same method. Most of those were relaxed by a learned potential and then loosely by DFT, which in a few left the potential's cell as it was.", "In our tests the cohesive energies of 22 transition metals missed by 0.4 eV per atom on average, and a compound carries its elements' errors in proportion.", "Without spin–orbit coupling, which lowers free atoms of Tl, Pb, Bi and Po, the cohesive energy is too high.", "The formation energy is relative to fcc Ag, rhombohedral Bi, O₂ molecules and trigonal Se.", "r²SCAN puts Cu's and Ag's filled d levels too high, so such a compound's gap is typically 0.6 to 1.1 eV too narrow, and can close.", "With spin–orbit coupling a gap in r²SCAN is usually too narrow, so it needn't be nearer the real one than the gap without."], "values": {"formation_energy_eV_per_atom": -0.713, "energy_above_hull_meV_per_atom": 0, "cohesive_energy_eV_per_atom": 3.34, "band_gap_eV": 1.04, "gap_is_direct": false, "least_direct_gap_eV": 1.3, "density_g_per_cm3": 8.9, "volume_Å3_per_atom": 19.21, "magnetic_order": "none", "formation_energy_with_spin_orbit_eV_per_atom": -0.602, "band_gap_with_spin_orbit_eV": 0.78, "least_direct_gap_with_spin_orbit_eV": 1.0, "dimensions_of_bonding": 3, "is_polar": true, "nearest_neighbours_Å": {"Bi–O": 2.31, "Ag–Se": 2.63}, "neighbours": {"Ag": "4 Se (3 at 2.63 to 2.82 and 1 at 3.23 Å) and 4 Ag (2 at 2.83 and 2 at 2.91 Å)", "Bi": "4 O (2 at 2.31, 1 at 2.36 and 1 at 2.38 Å) and 4 Se at 3.17 to 3.33 Å [BiO₄Se₄ square antiprism]", "O": "4 Bi (2 at 2.31, 1 at 2.36 and 1 at 2.38 Å)", "Se": "4 Ag (3 at 2.63 to 2.82 and 1 at 3.23 Å) and 4 Bi at 3.17 to 3.33 Å"}, "shortest_distances_of_other_pairs_Å": {"Bi–Bi": 3.74, "Ag–Bi": 3.83}, "lowest_mixture_of_other_formulas": [{"formula": "Bi2O2Se", "space_group": "I4/mmm", "share_of_atoms": 0.625, "formation_energy_eV_per_atom": -1.048, "structure_is_from": "the Materials Project"}, {"formula": "Ag2Se", "space_group": "P2_12_12_1", "share_of_atoms": 0.375, "formation_energy_eV_per_atom": -0.132, "structure_is_from": "the Materials Project"}], "energy_above_that_mixture_meV_per_atom": -8}, "measured": ["Measured on AgBiSeO (P4/nmm): band gap 0.95 eV (powder, diffuse reflectance)."], "structure": {"cell": {"a": 5.642, "b": 9.696, "c": 5.618}, "sites": [["Ag", "4a", 0.1831, 0.0144, 0], ["Bi", "4a", 0.0019, 0.3726, 0.2218], ["O", "4a", 0.2487, 0.5001, 0.9624], ["Se", "4a", 0.0004, 0.7953, 0.205]], "relaxed_in": "r²SCAN", "before_relaxation": {"source": "a calculated one from the Open Quantum Materials Database", "space_group": "P2_1", "cell": {"a": 5.752, "b": 5.737, "c": 11.234, "beta": 104.76}, "sites": [["Ag", "2a", 0.0246, 0, 0.148], ["Ag", "2a", 0.369, 0.2129, 0.0233], ["Bi", "2a", 0.053, 0.7873, 0.6106], ["Bi", "2a", 0.4581, 0.8096, 0.3828], ["O", "2a", 0.2406, 0.5223, 0.502], ["O", "2a", 0.2467, 0.0307, 0.5026], ["Se", "2a", 0.2358, 0.1977, 0.7943], ["Se", "2a", 0.3748, 0.2668, 0.2457]]}}, "notes_on_the_results": {"notes": ["DFT reaches this structure both by itself and after a learned potential has taken the relaxation's first steps. No distortion of lower symmetry was looked for, except any that an order of spins or orbitals brings, so the crystal may be unstable against one.", "The crystal's relaxation began in space group P2_1 with 16 atoms in the primitive cell, and ended within 0.03 Å of the higher symmetry of space group Pca2_1.", "Through its 4 Se, Ag shares edges with 4 Ag and 4 Bi, and corners with 4 Ag (Ag–Se–Ag 82 to 97°) and 8 Bi. Through its 4 O and 4 Se, Bi shares faces with 4 Bi, edges with 4 Ag and 4 Bi, and corners with 8 Ag and 4 Bi.", "Another structure of this formula, one from Alexandria in space group P4/nmm, is level with the crystal, and has nearly the same volume.", "No moments survive from a start with parallel spins.", "The band gap is indirect, from a point near k = (0.4, 0, 0) to the zone-boundary point k = (0, 0.5, 0). The least direct gap lies at the zone-boundary point k = (0, 0.5, 0). Here k is in the reciprocal axes of the conventional cell."]}, "run_times": {"relaxation_and_ground_state": ["The learned potential PET-MAD, first guess at the structure, which DFT may not use (16 atoms): 37 s on 4 vCPUs (AMD EPYC).", "r²SCAN single point, 3 runs (16 atoms): from 14 s (18 k-points) to 48 s (36 k-points, spin-polarised) on 4 vCPUs (Intel Xeon), summing to 1.8 min.", "r²SCAN relaxation, 4 runs (16 atoms): from 8 s (36 k-points, 4 steps) to 36 s (36 k-points, 8 steps) on 16 vCPUs, summing to 85 s.", "r²SCAN relaxation (16 atoms, 18 k-points, 5 steps): 21 s on 4 vCPUs (Intel Xeon).", "r²SCAN single point with band energies (16 atoms, 36 k-points, bands at 94 k-points): 50 s on 16 vCPUs (Intel Xeon).", "r²SCAN single point with band energies (16 atoms, 36 k-points, bands at 27 k-points): 41 s on 4 vCPUs (Intel Xeon).", "r²SCAN+SOC single point with band energies, 2 runs (16 atoms, 18 k-points): 18 s (with a search for the band edges over many further k-points) and 34 s (bands at 15 k-points) on 16 vCPUs.", "Together these used 64 vCPU-minutes."]}}